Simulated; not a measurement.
{"formula": "KHg(HF2)F4", "space_group": "P-1", "property": "band gap", "method": {"name": "HSE06, without phonons or spin–orbit coupling, but for the values that name the coupling", "program": "dft", "known_error": "In our tests on 150 semiconductors to which it gave 1 to 4 eV, HSE06 missed the measured gap by 0.3 eV on average, and was up to about 1 eV too narrow in ionic ones."}, "notes": ["The change that spin–orbit coupling makes to the gap is from HSE06 made self-consistent with it.", "In our tests on 16 gaps under 4 eV, HSE06 with the coupling was 0.2 eV narrower than measured on average, and it can be 1 eV narrower in an ionic crystal.", "Coordinates of k are in the reciprocal axes of the conventional cell."], "values": {"band_gap_eV": 2.67, "gap_type": "indirect, but nearly direct", "valence_top_at": "zone-boundary point k = (0, 0.5, 0)", "conduction_bottom_at": "zone-boundary point k = (0.5, −0.5, 0)", "least_direct_gap_eV": 2.69, "least_direct_gap_at": "zone-boundary point k = (0.5, −0.5, 0)", "band_gap_with_spin_orbit_eV": 2.73, "least_direct_gap_with_spin_orbit_eV": 2.75}, "structure": {"cell": {"a": 4.546, "b": 5.134, "c": 5.76, "alpha": 93.29, "beta": 104.58, "gamma": 95.12}, "sites": [["K", "1a", 0, 0, 0], ["Hg", "1h", 0.5, 0.5, 0.5], ["H", "1e", 0.5, 0.5, 0], ["F", "2i", 0.1315, 0.5981, 0.2929], ["F", "2i", 0.2819, 0.164, 0.5087], ["F", "2i", 0.4686, 0.6884, 0.9057]], "relaxed_in": "r²SCAN", "starting_structure": "a calculated one from the Alexandria database"}, "ground_state": {"method": "r²SCAN", "program": "dft", "energy_above_hull_meV_per_atom": 0, "band_gap_eV": 1.29, "band_gap_with_spin_orbit_eV": 1.34, "magnetic_order": "none"}, "notes_on_the_results": {"notes": ["The remaining notes are on the crystal's structure and ground state.", "The crystal's relaxation began in space group P1 with 9 atoms in the primitive cell, and ended within 0.03 Å of the higher symmetry of space group P-1."]}, "run_times": {"this_property": ["HSE06 single point with band energies, 2 runs (9 atoms): 11 s (36 k-points, bands at 2 k-points) and 47 s (150 k-points, bands at 9 k-points) on 16 vCPUs (Intel Xeon).", "HSE06+SOC single point with band energies (9 atoms, 36 k-points, bands at 2 k-points): 1.8 min on 16 vCPUs (Intel Xeon).", "Together these used 44 vCPU-minutes."]}}